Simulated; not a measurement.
{"formula": "Cr3B4", "space_group": "Immm", "property": "a calculation that gave no result", "of": {"calculation": "magnetocrystalline anisotropy", "settings": {"functional": "r2SCAN", "self-consistent": false}}, "method": {"name": "magnetocrystalline anisotropy, for the crystal as relaxed in r²SCAN", "program": "dft"}, "notes": ["The remaining notes are on the crystal's structure and ground state.", "r²SCAN puts the magnetic metals Cr, Fe and Co too low in energy beside many of their compounds, so one that has been made can seem unstable, most of all where that element is among its competing phases.", "r²SCAN can give a metal moments that are too large, or that the real one lacks, and can choose the wrong order."], "caution": "The crystal's structure or ground state is in some doubt; see the notes after the results.", "structure": {"cell": {"a": 2.913, "b": 3.066, "c": 12.849}, "sites": [["Cr", "2a", 0, 0, 0], ["Cr", "4j", 0.5, 0, 0.1853], ["B", "4i", 0, 0, 0.4337], ["B", "4j", 0.5, 0, 0.3592]], "relaxed_in": "r²SCAN", "starting_structure": "a measured one from the Crystallography Open Database"}, "ground_state": {"method": "r²SCAN", "program": "dft", "energy_above_hull_meV_per_atom": 11, "magnetic_order": "antiferromagnetic"}, "notes_on_the_results": {"notes": ["The anisotropy is not settled, since the spins' response to spin–orbit coupling comes out unstable. An unstable response may be the method's fault, or the calculated collinear order may be no minimum.", "The remaining notes are on the crystal's structure and ground state.", "In its magnetic order, a distortion strains the crystal by up to 0.5%, which is averaged out in the structure that is given."]}, "run_times": {"this_calculation": ["r²SCAN single point with force-theorem magnetic anisotropy, stopped by an error, 3 runs (14 atoms, 384 k-points, spin-polarised): 32 to 75 s each on 16 vCPUs (AMD EPYC), summing to 2.4 min."]}}